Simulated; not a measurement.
{"formula": "PdP2O6", "space_group": "C2/c", "property": "refractive index and optical absorption", "method": {"name": "r²SCAN by independent particles, moved to HSE06's gap, without excitons, local fields, phonons or spin–orbit coupling", "program": "dft", "known_error": "In our tests on 54 crystals with direct gaps over 1.2 eV, it missed the refractive index measured below the gap by 3% on average, while Abbe numbers were about a quarter too high, and absorption near the edge was often only half the measured."}, "notes": ["If this gap lies between the filled and the empty d levels of Pd, excitations within that shell can absorb light far below it.", "The onsets share the error of HSE06's gap. We have no test on such crystals, and in our tests on nine compounds of Pd, Pt or Ir without moments, none an oxide, fluoride or chloride, HSE06 missed the measured gap by 0.3 eV on average, either way.", "Coordinates of k are in the reciprocal axes of the conventional cell.", "The remaining notes are on the crystal's structure and ground state.", "In our tests on compounds of Rh, Ir, Pd, Pt or Au with oxygen or a halogen, the gap in r²SCAN was typically 30 to 50% narrower than HSE06's, which may itself be too wide."], "structure": {"cell": {"a": 8.902, "b": 12.071, "c": 4.596, "beta": 96.81}, "sites": [["Pd", "4e", 0, 0.2265, 0.25], ["P", "8f", 0.2315, 0.4235, 0.4433], ["O", "8f", 0.1053, 0.107, 0.4964], ["O", "8f", 0.1127, 0.3419, 0.5023], ["O", "8f", 0.1995, 0.4648, 0.1139]], "relaxed_in": "r²SCAN", "starting_structure": "a calculated one from the Alexandria database"}, "values": {"refractive_index_at_long_wavelengths": 1.69, "electronic_permittivity": 2.86, "refractive_index_at_589_nm": 1.71, "refractive_index_at_589_nm_by_polarisation": {"at 30° from c": 1.62, "along b": 1.75, "at 36° from a": 1.77}, "birefringence_at_long_wavelengths": 0.14, "birefringence_at_589_nm": 0.158, "abbe_number": 40, "onset_of_direct_absorption_at_1_per_μm_eV": 3.99, "onset_above_band_gap_eV": 0.09, "onset_of_direct_absorption_at_10_per_μm_eV": 5.79, "direct_absorption_at_589_nm_per_μm": 0, "efficiency_of_an_ideal_solar_cell_0.5_μm_thick_by_direct_absorption_percent": 0.0}, "ground_state": {"method": "r²SCAN", "program": "dft", "energy_above_hull_meV_per_atom": 29, "magnetic_order": "none"}, "notes_on_the_results": {"notes": ["Every transition is moved up by 1.79 eV, which makes the least direct gap 3.98 eV, as in HSE06. The band gap in HSE06 is 3.90 eV, and without phonons nothing is absorbed between the two.", "The transition across r²SCAN's least direct gap, at a point near k = (0.14, 0.17, −0.11), is forbidden or nearly so: its Kane energy 2|p|²/m is under 0.01 eV. No transition at that point up to 3.0 eV higher has a mean Kane energy of 1 eV.", "Some polarisation reaches 1 per μm at 3.98 eV, and at 4.19 eV all of them do, a spread of 0.21 eV. The first polarisation lies at 29° from a and the last at 15° from c, 82° apart.", "Up to 11 eV, the mean ε₂, smoothed by 0.1 eV, has 5 peaks, of which the lowest in energy and the most prominent are 0.39 at 4.3 eV, 1.2 at 5.9 eV, 2.9 at 7.1 eV and 1.6 at 8.7 eV.", "The remaining notes are on the crystal's structure and ground state.", "The crystal lies 29 meV per atom above another structure of this formula, a measured one (COD 1530535) in space group Pmna."]}, "run_times": {"this_property": ["HSE06 single point with band energies (18 atoms, 45 k-points, bands at 6 k-points): 21 s on 16 vCPUs (AMD EPYC).", "r²SCAN single point with independent-particle optics (18 atoms, 72 k-points, 36-point k-mesh for the optics, 128 bands, k·p interpolation between the k-points): 62 s on 4 vCPUs (AMD EPYC).", "r²SCAN single point with independent-particle optics (18 atoms, 72 k-points, 1 k-point for the optics, 36 empty bands): 21 s on 4 vCPUs (AMD EPYC).", "Together these used 11 vCPU-minutes."]}}